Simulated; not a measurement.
{"formula": "Mn3FeCr2(PO4)6", "space_group": "P1", "property": "magnetic ground state among collinear orders", "method": {"name": "r²SCAN+U (U = 1.7 eV on Mn, 2.5 eV on Fe and 1 eV on Cr)", "program": "dft", "known_error": "On oxides and halides with a U in our tests, it told rightly whether a magnet has a net moment or is an antiferromagnet in 158 of 184, missed measured ordered moments by 0.3 μB on average, and gave an order to 10 of 11 that really have none. Its competing phases and elements may have used any of our builds. Put on one zero, their energies agreed within 0.13 meV per atom in nine of ten, but about one magnetic run in fifty ended in another state."}, "notes": ["The moments are spins alone, and a site's is that within a sphere whose radius is about 0.4 of its atom's shortest bond.", "A label such as Mn1 counts that element's sites, in the structure's order.", "In our tests on oxides, the gap in r²SCAN with a U missed measured ones by 0.5 eV on average, and was about as often too wide as too narrow.", "With a U, an order of the d orbitals can distort a crystal far more than it really does."], "caution": "Some of these results are doubtful; see the notes after them.", "structure": {"cell": {"a": 8.193, "b": 8.264, "c": 8.434, "alpha": 61.51, "beta": 62.12, "gamma": 62.16}, "sites": [["Mn", "1a", 0, 0, 0], ["Mn", "1a", 0.2076, 0.2137, 0.2147], ["Mn", "1a", 0.4912, 0.5082, 0.4999], ["Fe", "1a", 0.7001, 0.7132, 0.7144], ["Cr", "1a", 0.3494, 0.3593, 0.3595], ["Cr", "1a", 0.848, 0.8606, 0.856], ["P", "1a", 0.0982, 0.8119, 0.4115], ["P", "1a", 0.2975, 0.6095, 0.9127], ["P", "1a", 0.4005, 0.1122, 0.806], ["P", "1a", 0.6004, 0.9078, 0.3074], ["P", "1a", 0.8088, 0.3998, 0.1048], ["P", "1a", 0.8908, 0.3153, 0.6078], ["O", "1a", 0.0254, 0.8438, 0.2633], ["O", "1a", 0.0911, 0.7702, 0.9297], ["O", "1a", 0.0973, 0.308, 0.4639], ["O", "1a", 0.1702, 0.9713, 0.3688], ["O", "1a", 0.2432, 0.0405, 0.8405], ["O", "1a", 0.2621, 0.607, 0.4244], ["O", "1a", 0.2793, 0.4512, 0.1165], ["O", "1a", 0.3341, 0.5456, 0.7579], ["O", "1a", 0.3626, 0.1833, 0.9563], ["O", "1a", 0.4185, 0.2672, 0.6002], ["O", "1a", 0.4392, 0.1125, 0.296], ["O", "1a", 0.4518, 0.6817, 0.8817], ["O", "1a", 0.53, 0.7525, 0.339], ["O", "1a", 0.6024, 0.4097, 0.2501], ["O", "1a", 0.6057, 0.9534, 0.7901], ["O", "1a", 0.6662, 0.8639, 0.4672], ["O", "1a", 0.7392, 0.3683, 0.5212], ["O", "1a", 0.7543, 0.931, 0.1046], ["O", "1a", 0.7945, 0.6067, 0.9531], ["O", "1a", 0.8348, 0.464, 0.695], ["O", "1a", 0.8648, 0.2439, 0.0257], ["O", "1a", 0.9018, 0.1078, 0.7527], ["O", "1a", 0.9485, 0.7915, 0.6157], ["O", "1a", 0.9604, 0.3581, 0.1856]], "relaxed_in": "r²SCAN+U (U = 1.7 eV on Mn, 2.5 eV on Fe and 1 eV on Cr)", "starting_structure": "a calculated one from the Materials Project"}, "values": {"magnetic_order": "antiferromagnetic", "kind_of_order_is_decided_in_this_method": true, "net_moment_μB_per_formula_unit": 0.0, "site_moments_μB": {"Mn1": [3.26, -3.26], "Mn2": [3.29, -3.29], "Mn3": [3.28, -3.28], "Fe": [3.94, -3.94], "Cr1": [2.49, -2.49], "Cr2": [2.48, -2.48], "O9": [0.04, -0.04], "O19": [0.05, -0.05], "O23": [0.05, -0.05], "O15": [0.05, -0.05], "O16": [0.07, -0.07], "O12": [0.08, -0.08], "O20": [0.1, -0.1], "O8": [0.05, -0.05], "O1": [0.03, -0.03]}, "list_of_orders": [{"order": "the ground state's order (spins opposed in all of the Cr1–Mn3 pairs at 2.89 Å, all of the Cr2–Mn1 pairs at 2.92 Å, all of the Cr2–Fe pairs at 2.93 Å, all of the Fe–Mn3 pairs at 4.19 Å, all of the Mn1–Mn2 pairs at 4.24 Å and all of the Cr1–Mn1 pairs at 4.90 Å)", "energy_meV_per_magnetic_atom": -9.9}, {"order": "spins opposed in all of the Cr1–Mn3 pairs at 2.89 Å, all of the Cr2–Mn1 pairs at 2.92 Å, all of the Cr2–Fe pairs at 2.93 Å, all of the Fe–Mn3 pairs at 4.19 Å, all of the Mn1–Mn2 pairs at 4.24 Å and none of the Cr1–Mn1 pairs at 4.90 Å", "energy_meV_per_magnetic_atom": -8.0}, {"order": "spins opposed in all of the Cr1–Mn3 pairs at 2.89 Å, all of the Cr2–Mn1 pairs at 2.92 Å, all of the Cr2–Fe pairs at 2.93 Å, none of the Fe–Mn3 pairs at 4.19 Å, all of the Mn1–Mn2 pairs at 4.24 Å and all of the Cr1–Mn1 pairs at 4.90 Å", "energy_meV_per_magnetic_atom": -6.5}, {"order": "Fe and Cr opposed to Mn (spins opposed in all of the Cr1–Mn3 pairs at 2.89 Å, all of the Cr2–Mn1 pairs at 2.92 Å, none of the Cr2–Fe pairs at 2.93 Å, all of the Fe–Mn3 pairs at 4.19 Å, none of the Mn1–Mn2 pairs at 4.24 Å and all of the Cr1–Mn1 pairs at 4.90 Å)", "energy_meV_per_magnetic_atom": -5.9}, {"order": "Cr opposed to Mn and Fe (spins opposed in all of the Cr1–Mn3 pairs at 2.89 Å, all of the Cr2–Mn1 pairs at 2.92 Å, all of the Cr2–Fe pairs at 2.93 Å, none of the Fe–Mn3 pairs at 4.19 Å, none of the Mn1–Mn2 pairs at 4.24 Å and all of the Cr1–Mn1 pairs at 4.90 Å)", "energy_meV_per_magnetic_atom": -4.9}, {"order": "Fe opposed to Mn and Cr (spins opposed in none of the Cr1–Mn3 pairs at 2.89 Å, none of the Cr2–Mn1 pairs at 2.92 Å, all of the Cr2–Fe pairs at 2.93 Å, all of the Fe–Mn3 pairs at 4.19 Å, none of the Mn1–Mn2 pairs at 4.24 Å and none of the Cr1–Mn1 pairs at 4.90 Å)", "energy_meV_per_magnetic_atom": -4.0}, {"order": "parallel spins", "energy_meV_per_magnetic_atom": 0}]}, "ground_state": {"method": "r²SCAN+U", "program": "dft", "energy_above_hull_meV_per_atom": 77}, "notes_on_the_results": {"notes": ["By their coarse meshes of k-points, the list's energies can be several meV off.", "The crystal's relaxation began in space group R3 with 36 atoms in the primitive cell, and didn't keep that symmetry.", "Spins are opposed in all of the Cr1–Mn3 pairs at 2.88 Å and in all of the Cr1–Mn2 pairs at 2.88 Å. The spins form alternating (011) layers, 1.7 to 2.6 Å apart.", "This is the lowest state found from 47 collinear starts. The list's distances and energies, per Mn or Fe or Cr atom, are from rougher runs with fewer k-points, on the structure relaxed from parallel spins. With the two compared states relaxed and with the full k-points, this state lies 10.4 meV per Mn or Fe or Cr atom below parallel spins. The list leaves out further states, from −6.1 up.", "The electrons with a U may settle in several states, and this is the lowest that a search found in this cell. The orbitals with a U have less symmetry than the starting structure, and the atoms were free to follow. A run that starts from free atoms' orbitals, with high parallel spins, ends instead in a metal. That lies 4 meV per atom above the lowest state that a search of the orbitals finds, with both on a starting guess that a learned potential had relaxed and DFT hadn't."]}}